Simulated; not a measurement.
{"material": "I4/mmm In(101) on P6₃/mmc CuS(0001)", "family": "joints between two conductors", "design": {"substrate": "CuS", "film": "In", "fit": 1}, "method": "One abrupt interface between two stoichiometric slabs in vacuum, at 0 K, with the film strained to the substrate. Indices are on the axes of each space group's standard setting. Each crystal was relaxed beforehand in r²SCAN+rVV10 in VASP. The learned potential PET-MAD ranked its faces and endings, and with D3 chose the arrangement, and but for magnetic metals and some other magnets set the film's thinning and inner displacements and each slab's far face, which DFT holds as they are. r²SCAN+rVV10 in our DFT code (PAW, 480 eV, dipole correction) relaxed up to 6 Å on each side of the interface, and the same atoms of each slab alone, for up to three pairs of endings. The values are those of the pair whose joined cell has the lowest energy in that DFT, once their unlike far faces are allowed for. The joined cells have the same atoms, and what one far face costs more than another is taken from single points of the same method, on slabs as wide as one repeat of the ending, which have those far faces, as the potential relaxed them, under the same top.", "check_against_measurements": {"summary": "The works were compared with published values for 30 pairs. The 6 pairs of solid elements, whose values rest on estimated surface energies, were 0.27 J/m² off (root mean square), but the 24 of a metal on a carbide, nitride or boride, mostly measured as liquid drops and then raised by 28% (the median by which the solid metals' calculated surface energies exceed their liquids' measured surface tensions), were 1.3 J/m² too high on average, and their differences hardly beat predicting none (1.15 against 1.26 J/m²). The work functions of 41 faces, nearly all of elements, were 0.31 eV off, and 0.11 eV too low on average. Works between other compounds, and the distance, are unchecked. About a fifth of the library was added after this comparison: most of its magnets, ordered alloys and semimetals, every crystal of over 24 atoms, and those with Pr, Nd or a noble gas.", "properties": {"work of separation": {"bar": "missed, with an error in a change of 1.18 J/m², against a bar of 0.45 and 1.44 for predicting no change", "least_change_taken_as_resolved": "1.45 J/m²"}, "contact potential": {"bar": "missed, with an error in a change of 0.41 eV, against a bar of 0.30 and 0.82 for predicting no change", "least_change_taken_as_resolved": "0.45 eV"}}}, "warnings": ["Nothing tests how far the two crystals would react in time, or whether this interface could be grown. Other faces, endings or oxygen contents can give very different values."], "caution": "Some of these results are doubtful; see the notes after them.", "substrate": {"formula": "CuS", "space_group": "P6_3/mmc", "lattice_lengths_A": [3.755, 3.755, 16.253], "face": "(0001)", "cells_in_the_ending": 1, "outer_planes_before_relaxing": "CuS, Cu at 2.3 Å", "on_the_relaxed_bare_face": "each element's outermost atom lies at a depth of 0.0 Å for S and 0.0 Å for Cu", "bare_work_function_eV": 5.64}, "film": {"formula": "In", "space_group": "I4/mmm", "lattice_lengths_A": null, "face": "(101)", "cells_in_the_ending": 1, "outer_planes_before_relaxing": "In, In at 2.7 Å", "note": "The lattice lengths are the unstrained crystal's, and the bare levels the strained film's.", "bare_work_function_eV": 4.0}, "fit": null, "values": {"work_of_separation_J_per_m2": 0.98, "shortest_distance_across_A": 2.75, "contact_potential_eV": -1.64}, "standard_errors": {}, "definitions": {"work_of_separation_J_per_m2": "The energy to part the interface into two relaxed slabs, with the film still strained.", "shortest_distance_across_A": "The shortest distance between an atom of the substrate and one of the film.", "contact_potential_eV": "The film's work function less the substrate's, on the bare faces that join."}, "search": ["the learned potential PET-MAD, with D3's dispersion, relaxed 32 placings of 2 pairs of endings, and has a work of separation of 1.08 J/m² for this one", "CuS ends, before relaxing and in one cell of its face, in CuS, Cu at 2.3 Å"], "other_endings": null, "bonding": "shortest distance across 2.75 Å (In–Cu, the film's atom first); contacts within 1.17 times their covalent radii and 0.7 Å of both atoms' shortest: In–Cu 19.1 per nm² at 2.75–3.02 Å", "structure": {"cell_A": [[0.0, 6.504, 0.0], [-5.632, -3.252, 0.0], [0.0, 0.0, 40.32]], "symbols": "Cu S S Cu Cu S Cu S S Cu Cu S Cu S S Cu Cu S Cu S S Cu Cu S Cu S S Cu Cu S Cu S S Cu Cu S In In In In In In In In In In In In In In In In In In In In", "substrate_atoms": 36, "positions_from_the_learned_potential_A": [[-3.78, 2.16, 6.5], [-3.78, -0.01, 6.7], [-3.78, 0.0, 8.89], [-1.9, 1.08, 9.57], [-3.76, 2.17, 11.88], [-1.88, 1.08, 11.88], [-1.88, 1.08, 14.2], [-3.76, 0.0, 14.9], [-3.76, 0.01, 17.0], [-3.75, 2.18, 17.67], [-1.87, 1.09, 20.45], [-3.75, 2.18, 19.95], [-0.03, 2.16, 6.5], [-0.02, -0.01, 6.7], [-0.02, 0.0, 8.89], [-3.78, -2.17, 9.57], [0.0, 2.17, 11.88], [-3.76, -2.17, 11.88], [-3.76, -2.17, 14.2], [0.0, 0.0, 14.9], [-0.0, -0.0, 17.01], [-0.0, 2.16, 17.67], [-3.74, 4.34, 20.53], [-5.62, -1.09, 19.95], [-1.9, -1.1, 6.5], [-1.9, 3.24, 6.7], [-1.9, 3.25, 8.89], [-0.02, 4.34, 9.57], [-1.88, 5.42, 11.88], [0.0, 4.34, 11.88], [0.0, 4.34, 14.2], [-1.88, 3.25, 14.9], [-1.88, 3.26, 17.01], [-1.89, -1.07, 17.67], [-5.63, 1.08, 20.29], [-1.88, -1.08, 19.95], [-2.13, 3.77, 33.82], [-0.25, 3.75, 31.06], [-1.18, 5.37, 28.31], [-2.08, 3.86, 25.55], [-2.86, 2.66, 22.63], [-2.13, 0.52, 33.82], [-0.25, 0.5, 31.06], [-1.18, 2.11, 28.31], [-2.09, 0.55, 25.59], [-2.84, -0.56, 22.64], [-4.95, 2.14, 33.82], [-3.06, 2.12, 31.06], [-3.99, 3.74, 28.31], [-4.82, 2.26, 25.62], [-0.04, 4.24, 22.98], [-4.95, -1.11, 33.82], [-3.06, -1.13, 31.06], [-3.99, 0.49, 28.31], [-4.94, -1.05, 25.51], [-0.03, 0.99, 22.61]], "relaxed_positions_A": [[-3.78, 2.16, 6.5], [-3.78, -0.01, 6.7], [-3.78, 0.0, 8.89], [-1.9, 1.08, 9.57], [-3.76, 2.17, 11.88], [-1.88, 1.08, 11.88], [-1.88, 1.08, 14.2], [-3.76, 0.0, 14.9], [-3.77, 0.0, 17.0], [-3.76, 2.17, 17.68], [-1.87, 1.07, 20.36], [-3.75, 2.18, 19.95], [-0.03, 2.16, 6.5], [-0.02, -0.01, 6.7], [-0.02, 0.0, 8.89], [-3.78, -2.17, 9.57], [0.0, 2.17, 11.88], [-3.76, -2.17, 11.88], [-3.76, -2.17, 14.2], [0.0, 0.0, 14.9], [-0.01, -0.0, 17.0], [-0.0, 2.16, 17.68], [-3.75, 4.32, 20.55], [-5.61, -1.11, 19.95], [-1.9, -1.1, 6.5], [-1.9, 3.24, 6.7], [-1.9, 3.25, 8.89], [-0.02, 4.34, 9.57], [-1.88, 5.42, 11.88], [0.0, 4.34, 11.88], [0.0, 4.34, 14.2], [-1.88, 3.25, 14.9], [-1.88, 3.25, 17.0], [-1.89, -1.08, 17.68], [-5.63, 1.07, 20.17], [-1.89, -1.1, 19.95], [-2.16, 3.76, 33.9], [-0.27, 3.74, 31.14], [-1.2, 5.35, 28.4], [-2.05, 3.88, 25.63], [-2.88, 2.62, 22.71], [-2.16, 0.51, 33.9], [-0.27, 0.49, 31.14], [-1.2, 2.1, 28.4], [-2.05, 0.59, 25.65], [-2.82, -0.59, 22.7], [-4.98, 2.13, 33.9], [-3.09, 2.11, 31.14], [-4.02, 3.73, 28.4], [-4.83, 2.28, 25.65], [-0.05, 4.25, 22.91], [-4.98, -1.12, 33.9], [-3.09, -1.14, 31.14], [-4.02, 0.48, 28.4], [-4.9, -1.01, 25.57], [-0.05, 1.03, 22.68]], "largest_force_eV_per_A": 0.016}, "notes_on_the_results": {"warnings": ["The calculated cell of In differs in shape from its measured one by over 5%, so the fit and the strains may not be the real crystal's.", "The comparison with measurements ranked the pairs of endings by their works of separation less the learned potential's costs of cutting their faces, and wasn't repeated with this ranking."], "why_null": "Values of other_endings, lattice_lengths_A and fit that aren't known to be sound are left out."}, "run_times": ["structure search with the learned potential PET-MAD and D3 (56 atoms): 94 s on 16 vCPUs (AMD EPYC).", "r²SCAN+rVV10 relaxation of a slab in our DFT code, 5 runs (20 to 56 atoms): 29 to 178 s each on 16 vCPUs (AMD EPYC).", "r²SCAN+rVV10 single point of a slab in our DFT code, 5 runs (20 to 56 atoms): 21 to 119 s each on 16 vCPUs (AMD EPYC).", "r²SCAN+rVV10 single points of two or three slabs that differ in their far faces, for the ranking, in our DFT code (12 to 24 atoms): 168 s on 16 vCPUs (Intel Xeon)."]}